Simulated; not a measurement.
{"formula": "Eu2Sc2Sn2O", "space_group": "I4/mmm", "property": "optical response and colour of a metal", "method": {"name": "r²SCAN", "program": "dft", "known_error": "In our tests on 21 metals, its reflectance near 633 nm missed the measured one by 4 percentage points in the median, but by 19 to 28 in copper, TiN and AuAl₂, and in an earlier test by 38 in VN."}, "notes": ["The spectrum is that of independent particles, without local fields or spin–orbit coupling. The free electrons' damping isn't calculated, but taken as 0.1 eV. The transitions between bands are smeared by 0.1 eV, and their lifetimes, which would smooth peaks and dips, are left out.", "A reflectance is a flat surface's at normal incidence, and the colour is that of its mirror reflection in daylight. They and ε are means over polarisations. The film is free-standing and has that mean ε, and the sunlight is AM1.5G. The sphere is far smaller than the wavelength, and a value for a range is a mean over photon energy. The dip is the lowest clear local minimum from 390 to 750 nm, and its place is only rough.", "These are the figures of the magnetic order that is given, and can change much with that order. The plasma energy and colour can be far off if the moments are false. r²SCAN misplaces the f levels of Eu, so the transitions from or to them are unreliable.", "The remaining notes are on the crystal's structure and ground state.", "r²SCAN can make the volume of a compound of divalent Eu 5% too small. It also binds trivalent Eu too weakly, by about 0.6 eV for each Eu atom beyond its usual error, in our test against measurement.", "r²SCAN can choose the wrong magnetic order in a metal."], "caution": "Some of these results are doubtful; see the notes after them.", "values": {"unscreened_plasma_energy_of_free_electrons_eV": null, "polarisation_of_plasmon_and_onset": "none, as they are those of the mean ε", "lowest_plasmon_eV": null, "interband_onset_eV": null, "reflectance_percent": {"450 nm": 37, "550 nm": 42, "633 nm": 41, "650 nm": 43}, "permittivity_at_633_nm": {"ε1": 4.4, "ε2": 13}, "dip_in_reflectance": {"wavelength_nm": 390, "reflectance_percent": 33}, "interband_ε2": {"0.5 eV": 31, "0.75 eV": 19, "1 eV": 15, "1.25 eV": 15, "1.5 eV": 14, "2 eV": 12, "3 eV": 8.7, "5 eV": 6.0}, "colour_CIELAB": {"L*": 70, "a*": -2, "b*": 4, "C*": 5}, "sunlight_absorbed_by_an_opaque_piece_percent": 57, "daylight_through_a_10_nm_film_percent": 35, "width_of_hyperbolic_range_eV": 0.0, "absorption_of_a_small_sphere_in_water_um2_per_um3": {"400 to 700 nm": 18, "700 to 1350 nm": 5.5}, "mean_interband_ε2_from_800_to_2500_nm": 18}, "structure": {"cell": {"a": 4.512, "c": 16.614}, "sites": [["Eu", "4e", 0, 0, 0.1667], ["Sc", "4c", 0, 0.5, 0], ["Sn", "4e", 0, 0, 0.3747], ["O", "2a", 0, 0, 0]], "relaxed_in": "r²SCAN", "starting_structure": "a guess, made by putting other elements into another crystal's structure, and relaxing or resizing it with learned potentials"}, "ground_state": {"method": "r²SCAN", "program": "dft", "energy_above_hull_meV_per_atom": 0, "magnetic_order": "ferromagnetic", "kind_of_order_is_decided_in_this_method": false}, "notes_on_the_results": {"notes": ["In this method it is a semimetal, whose few free carriers depend on how the Fermi level is smeared. Their plasma energy comes out about 1.0 eV (1.1 across c and 0.8 along c), which is too rough to count as a value, and the plasmon gets none either.", "Up to 8 eV, the mean ε₂ of the transitions between bands has local peaks of 31 at 0.5 eV and 11 at 3.4 eV. It is already over 1 at 0.3 eV, the lowest energy that is looked at, so no onset is given.", "The absorption of a small sphere of it in water has no strong, clear peak between 0.5 and 5 eV, but rises to 53 μm² per μm³ by 5 eV. The sphere's plasmon needs ε₁ near −3.5 and a small ε₂.", "From 4.84 eV to 5.92 eV, ε₁ is negative for one polarisation and positive for another, and that is the widest of several such stretches. But to count as hyperbolic it has to be larger in size than ε₂ in both, and no such range is 0.05 eV wide. Within that stretch it comes nearest at 5.37 eV, where ε is 1.8 + 7.5i across c and −1.5 + 6.5i along c.", "The remaining notes are on the crystal's structure and ground state.", "The magnetic order is undecided, since the lowest states are too close to rank with confidence.", "r²SCAN puts europium's filled 4f states too high, which often closes a gap, and then makes its magnetic order unreliable. In that functional the crystal's electrons nearly fill whole bands, so the real one may well be a semiconductor.", "Spin–orbit coupling takes the ground state's density of states at the Fermi level from 0.16 to 0.37 per eV per atom."]}, "run_times": {"this_property": ["r²SCAN single point with independent-particle optics (7 atoms, 512 k-points, 134 bands, k·p interpolation between the k-points, spin-polarised): 4.8 min on 4 vCPUs (Intel Xeon)."]}}